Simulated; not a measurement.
{"formula": "Ag2Cu2F5", "space_group": "Cm", "property": "relaxed structure and formation energy", "method": {"name": "r²SCAN", "program": "dft", "known_error": "On oxides and halides in our tests, it missed measured formation enthalpies by 0.07 eV per atom and volumes by 1% on average. Its competing phases and elements may have used any of our builds. Put on one zero, their energies agreed within 0.13 meV per atom in nine of ten, but about one magnetic run in fifty ended in another state."}, "notes": ["The hull is built from a list of measured and predicted phases of these elements, in the same method. Most of those were relaxed by a learned potential and then loosely by DFT, which in a few left the potential's cell as it was.", "In our tests the cohesive energies of 22 transition metals missed by 0.4 eV per atom on average, and a compound carries its elements' errors in proportion.", "The states at the Fermi level are averaged over about 0.1 eV.", "A label such as Ag1 counts that element's sites, in the structure's order.", "The formation energy is relative to fcc Ag, fcc Cu and F₂ molecules.", "Our list of phases has no other structure of this formula, so none was compared.", "Without a U, r²SCAN can turn an insulating oxide or halide with moments into a metal.", "r²SCAN can give a metal moments that are too large, or that the real one lacks, and can choose the wrong order."], "caution": "Some of these results are doubtful; see the notes after them.", "structure": {"cell": {"a": 7.458, "b": 16.388, "c": 5.239, "beta": 132.57}, "sites": [["Ag", "4b", 0, 0.0921, 0], ["Ag", "4b", 0.0452, 0.376, 0.9138], ["Cu", "2a", 0.1058, 0, 0.6503], ["Cu", "2a", 0.5564, 0, 0.3886], ["Cu", "4b", 0.0557, 0.2502, 0.4535], ["F", "2a", 0.3123, 0, 0.4407], ["F", "2a", 0.713, 0, 0.189], ["F", "4b", 0.0873, 0.3845, 0.4244], ["F", "4b", 0.1036, 0.113, 0.6399], ["F", "4b", 0.2989, 0.2178, 0.44], ["F", "4b", 0.3119, 0.2766, -0.0433]], "relaxed_in": "r²SCAN", "before_relaxation": {"source": "a calculated one from the Alexandria database", "space_group": "Cm", "cell": {"a": 7.723, "b": 16.489, "c": 5.403, "beta": 133.25}, "sites": [["Ag", "4b", 0, 0.0908, 0], ["Ag", "4b", 0.0536, 0.3757, 0.938], ["Cu", "2a", 0.1103, 0, 0.6618], ["Cu", "2a", 0.5525, 0, 0.4027], ["Cu", "4b", 0.0766, 0.2502, 0.4972], ["F", "2a", 0.313, 0, 0.4485], ["F", "2a", 0.7119, 0, 0.2217], ["F", "4b", 0.0832, 0.3831, 0.4372], ["F", "4b", 0.1127, 0.1133, 0.6599], ["F", "4b", 0.3239, 0.2244, 0.4922], ["F", "4b", 0.3344, 0.2813, 0.0013]]}}, "values": {"formation_energy_eV_per_atom": -1.376, "energy_above_hull_meV_per_atom": 129, "cohesive_energy_eV_per_atom": 3.37, "band_gap_eV": 0.0, "states_at_fermi_level_per_eV_per_atom": 0.32, "unenhanced_sommerfeld_coefficient_mJ_per_K2_per_mol_of_atoms": 0.76, "density_g_per_cm3": 6.17, "volume_Å3_per_atom": 13.1, "magnetic_order": "ferromagnetic", "kind_of_order_is_decided_in_this_method": false, "net_moment_μB_per_formula_unit": 1.0, "dimensions_of_bonding": 3, "is_polar": true, "nearest_neighbours_Å": {"Cu–F": 1.85, "Ag–F": 2.31}, "neighbours": {"Ag1": "6 F at 2.40 to 2.91 Å, 2 Cu at 2.87 and 3.03 Å and 2 Ag at 3.02 and 3.15 Å [2 more F at 3.27 to 3.33 Å]", "Ag2": "7 F at 2.31 to 2.79 Å and 1 Ag at 3.15 Å [2 more F at 3.14 to 3.23 Å]", "Cu1": "4 F (2 at 1.85, 1 at 2.20 and 1 at 2.42 Å, the nearest two 177° apart) and 2 Ag at 2.87 Å [CuF₄, with angles of 89, 107 and 177°]", "Cu2": "4 F (2 at 1.90, 1 at 2.02 and 1 at 2.03 Å), 1 Cu at 2.94 Å and 2 Ag at 3.03 Å [CuF₄ square]", "Cu3": "6 F at 1.94 to 2.38 Å [CuF₆ octahedron, uneven bonds, angles 80 to 100°]", "F1": "2 Cu at 2.02 and 2.42 Å and 4 Ag (2 at 2.40 and 2 at 2.73 Å)", "F2": "2 Cu at 2.03 and 2.20 Å and 2 Ag at 2.31 Å", "F3 and F4": "2 Cu (1 at 1.85 to 1.90 and 1 at 2.23 to 2.38 Å) and 3 Ag (2 at 2.48 to 2.56 and 1 at 2.79 to 2.91 Å)", "F5": "2 Cu at 1.94 Å (148° apart) and 2 Ag at 2.39 and 2.75 Å", "F6": "2 Cu at 1.97 and 1.99 Å (155° apart) and 2 Ag at 2.46 and 2.49 Å"}, "lowest_mixture_of_other_formulas": [{"formula": "CuF2", "space_group": "P2_1/c", "share_of_atoms": 0.667, "formation_energy_eV_per_atom": -1.833, "structure_is_from": "the Materials Project"}, {"formula": "Ag2F", "space_group": "P-3m1", "share_of_atoms": 0.333, "formation_energy_eV_per_atom": -0.847, "structure_is_from": "the Materials Project"}], "energy_above_that_mixture_meV_per_atom": 129}, "notes_on_the_results": {"notes": ["DFT reaches this structure both by itself and after a learned potential has taken the relaxation's first steps. No distortion of lower symmetry was looked for, except any that an order of spins or orbitals brings, so the crystal may be unstable against one.", "Another state ties with parallel spins, which are shown by convention.", "Through its 6 F, Ag1 shares faces with 1 Ag and 1 Cu, edges with 1 Ag and 2 Cu, and corners with 6 Ag (Ag–F–Ag 78 to 162°) and 5 Cu. Through its 7 F, Ag2 shares faces with 1 Ag and 1 Cu, edges with 2 Ag and 4 Cu, and corners with 5 Ag and 3 Cu. Through their 4 F, Cu1 and Cu2 each share edges with 4 Ag, and corners with 4 Ag and 4 Cu (Cu–F–Cu 104 to 168°). Through its 6 F, Cu3 shares faces with 2 Ag, edges with 2 Ag, and corners with 4 Ag and 6 Cu (Cu–F–Cu 148 to 168°).", "The magnetic order is undecided, since the lowest states are too close to rank with confidence."]}, "run_times": {"relaxation_and_ground_state": ["The learned potential PET-MAD, first guess at the structure, which DFT may not use (18 atoms): 13 s on 4 vCPUs (AMD EPYC).", "r²SCAN single point, 2 runs (18 atoms, 36 k-points, spin-polarised): 16 to 18 s each on 4 vCPUs (AMD EPYC).", "r²SCAN single point, 24 runs: from 7 s (18 atoms, 144 k-points, light settings) to 3.1 min (72 atoms, 36 k-points, spin-polarised, light settings) on 16 vCPUs, summing to 16 min.", "r²SCAN relaxation, 3 runs (spin-polarised): from 18 s (18 atoms, 60 k-points, 6 steps) to 1.8 min (36 atoms, 200 k-points, 6 steps) on 16 vCPUs (AMD EPYC), summing to 3.0 min.", "r²SCAN single point with band energies, 2 runs (18 atoms, 400 k-points, spin-polarised): 38 s (bands at 20 k-points) and 70 s (bands at 303 k-points) on 16 vCPUs (AMD EPYC).", "Together these used 5.6 vCPU-hours."]}}